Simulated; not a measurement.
{"material": "K on AlGaAs₂(001)", "family": "semiconductors under one contact", "design": {"semiconductor": "AlGaAs2", "face": "(001)", "contact": "K"}, "name": "K on AlGaAs₂(001)", "semiconductor": "AlGaAs2", "semiconductor_face": "(001)", "contact": "K", "contact_structure": "bcc", "contact_space_group": "Im-3m", "spin": "none, so any magnetic order is left out", "terminating_element": null, "segregated_element": null, "method": "Periodic cells of alternating semiconductor and contact, each with two interfaces and its own orientation of the contact, which takes the strain. The learned potential PET-MAD chose each cell's endings and arrangement. Our DFT code then relaxed all but the semiconductor's middle in r²SCAN (PAW, 480 eV). A barrier joins r²SCAN's Fermi level to the bulk's HSE06 band edges through the electrostatic potential in that middle, with spin–orbit coupling in the valence edge. It and the interface energy are means of the cell's two interfaces. The interface energy is against the bulk semiconductor and the strained contact, whose strain energy is the learned potential's, at the chemical potentials given, which are in the middle of any range that is left free, and against the pure element for any added atoms. That with no reservoir has each cell at the potentials that favour it least, of those that the two crystals allow with the difference between the two mixed elements held as given. A relaxation has settled once its forces are under 0.12 eV/Å and the next step promises under 0.03 eV, or once they are under 0.35 eV/Å and two steps have gained under 0.03 eV.", "check_against_measurements": {"summary": "The calculated electron barriers were compared with 84 published values, for cleanly laid metals and a few silicides on 16 semiconductors, and their difference between two semiconductors under one contact was 0.42 eV off (root mean square), or 0.38 eV without two partly finished cases. Diamond, SiC, GaN and ZnO were then set aside, as their barriers had been 0.6 to 1.2 eV off in separate checks of changing the contact, and on the other eleven it was 0.30 eV off, against 0.58 eV for predicting none, with barriers that were 0.16 eV too low on average, and nearly 0.4 eV on ZnS, ZnTe and CdTe. The difference between two contacts on one III–V crystal was worse than predicting none, and so was that between two nitrides or other such compounds on Si or Ge. On Ge, counting a later comparison, six of the seven contacts that were calculated under 0.35 eV measure 0.49 to 0.60. The ordered alloys, InAs, GaSb, AlSb, AlP, BP, BAs, BeTe, CdSe, the polar faces of CdS, compound contacts on any of these but Si and Ge, hole barriers, interface energies and the effect of changing the face are unchecked.", "properties": {"electron barrier": {"bar": "missed, with an error in a change of 0.42 eV, against a bar of 0.40 and 1.50 for predicting no change, once two partly finished cases are counted", "least_change_taken_as_resolved": "0.45 eV"}}, "failed": {"a barrier's change between two contacts on one III–V crystal": "an error in a change of 0.22 eV, against a bar of 0.40 and 0.17 for predicting no change", "a barrier's change between two nitrides or other such compounds on Si or Ge": "an error in a change of 0.36 eV, against a bar of 0.40 and 0.26 for predicting no change"}}, "notes": ["arsenic's chemical potential is against its layers as r²SCAN relaxed them, which lie much further apart than in grey arsenic", "every interface is clean and at 0 K; the search lets the outer 3 to 4 Å of each crystal mix, which for a reactive metal can take up most or all of the contact, as that may be only 11 Å thick", "the search is short and can miss the lowest arrangement, and the barriers have no image lowering or band bending", "the k-mesh is shifted to leave out the zone's centre, so states at a band's very edge aren't sampled; a negative barrier means that the Fermi level lies in the band, and its size is rough", "VASP supplied the band edges' small steps from the k-mesh to the true extrema, and the spin–orbit shift", "the two mixed elements' chemical potentials differ as the energies of formation of AlAs and GaAs do, or as nearly as the contact allows", "AlGaAs₂ is an ordered crystal, which stands for the alloy with equal parts", "a parent compound's calculated gap is 0.2 to 0.4 eV too narrow, so this crystal's is probably narrower than the real alloy's"], "caution": "Some of these results are doubtful; see the notes after them.", "electron_barrier_eV": 1.3, "hole_barrier_eV": 0.43, "hse06_band_gap_eV": 1.74, "interface_energy_J_per_m2": -0.31, "interface_energy_with_no_reservoir_J_per_m2": -0.06, "values_are": "means over the cells", "cells_without_a_result": 0, "barrier_standard_error_eV": 0.15, "barrier_standard_error_is": "from these cells' scatter", "chemical_potentials_against_the_elements_eV": {"Al": -0.79, "Ga": -0.45, "As": -0.45, "K": 0.0}, "cells": [{"contact_face": "(310)", "contact_strains_percent": [6.3, 0.8], "area_angstrom2": 48.4, "formula": "Al12As28Ga12K8", "electron_barrier_eV": 1.6, "hole_barrier_eV": 0.14, "interface_energy_J_per_m2": -0.44, "rough_electron_barriers_at_the_semiconductors_upper_and_lower_faces_from_the_field_in_its_middle_eV": [1.54, 1.66], "k_mesh": [6, 4, 1], "largest_force_eV_per_angstrom": 0.036, "relaxation_settled": true, "thickest_mixed_layer_angstrom": 3.2, "contact_atoms": 8, "contact_atoms_over_3.6_angstrom_from_the_semiconductors": 0, "structure_from_the_learned_potential": {"lattice_angstrom": [[4.015, 4.015, 0.0], [-8.029, 4.015, 0.0], [2.856, -4.917, 32.395]], "species": ["K", "K", "As", "As", "As", "Al", "Al", "Al", "As", "As", "As", "Ga", "Ga", "Ga", "As", "As", "As", "Al", "Al", "Al", "As", "As", "As", "Ga", "Ga", "Ga", "As", "As", "As", "Al", "Al", "Al", "As", "As", "As", "Ga", "Ga", "Ga", "As", "As", "As", "Al", "Al", "Al", "As", "As", "As", "Ga", "Ga", "Ga", "As", "As", "As", "K", "K", "K", "As", "K", "K", "K"], "cartesian_positions_angstrom": [[-0.223, 5.625, -13.127], [-0.191, 2.298, -13.03], [2.092, 4.028, -11.554], [-2.724, 4.002, -11.273], [-5.306, 4.021, -11.339], [-5.902, 6.127, -10.014], [-2.11, 1.903, -9.97], [-2.016, 6.027, -9.861], [0.013, 2.016, -8.635], [-4.012, 6.105, -8.454], [-0.015, 5.94, -8.452], [-4.013, 4.016, -7.11], [0.002, 3.942, -7.086], [0.0, 0.079, -7.093], [-6.02, 4.028, -5.664], [2.011, 4.017, -5.656], [-2.009, 3.999, -5.662], [-2.007, 6.022, -4.256], [2.007, 2.007, -4.256], [-2.007, 2.007, -4.256], [0.0, 6.022, -2.844], [-4.015, 6.022, -2.844], [0.0, 2.007, -2.844], [-4.015, 4.015, -1.422], [0.0, 0.0, -1.422], [0.0, 4.015, -1.422], [-6.022, 4.015, 0.0], [2.007, 4.015, 0.0], [-2.007, 4.015, 0.0], [-2.007, 6.022, 1.411], [2.007, 2.007, 1.411], [-2.007, 2.007, 1.411], [0.0, 6.022, 2.822], [-4.015, 6.022, 2.822], [0.0, 2.007, 2.822], [-4.015, 4.015, 4.245], [0.0, 0.0, 4.245], [0.0, 4.015, 4.245], [-6.003, 4.016, 5.673], [1.992, 4.009, 5.673], [-2.011, 4.01, 5.666], [-1.928, 6.02, 7.074], [-2.094, 2.004, 7.08], [2.01, 2.004, 7.096], [-3.931, 6.04, 8.436], [-0.079, 1.99, 8.423], [-0.009, 6.004, 8.624], [0.001, 0.01, 9.864], [-3.904, 4.12, 9.959], [-0.101, 3.877, 9.992], [-6.004, 4.747, 11.28], [1.995, 3.297, 11.341], [-2.015, 3.885, 11.544], [-4.28, 2.148, 12.858], [-0.272, 1.67, 13.233], [-3.592, 6.245, 13.096], [-6.496, 3.42, 16.193], [2.266, 2.726, 16.182], [-3.18, 4.1, 16.16], [-0.862, 1.395, 19.208]]}, "structure_relaxed_in_r2scan": {"lattice_angstrom": [[4.015, 4.015, 0.0], [-8.029, 4.015, 0.0], [2.834, -4.957, 32.37]], "species": ["K", "K", "As", "As", "As", "Al", "Al", "Al", "As", "As", "As", "Ga", "Ga", "Ga", "As", "As", "As", "Al", "Al", "Al", "As", "As", "As", "Ga", "Ga", "Ga", "As", "As", "As", "Al", "Al", "Al", "As", "As", "As", "Ga", "Ga", "Ga", "As", "As", "As", "Al", "Al", "Al", "As", "As", "As", "Ga", "Ga", "Ga", "As", "As", "As", "K", "K", "K", "As", "K", "K", "K"], "cartesian_positions_angstrom": [[-0.228, 5.619, -13.09], [-0.191, 2.288, -12.952], [2.102, 4.023, -11.526], [-2.714, 3.994, -11.278], [-5.324, 4.021, -11.333], [-5.904, 6.12, -10.0], [-2.109, 1.903, -9.961], [-2.02, 6.013, -9.865], [0.012, 2.015, -8.632], [-4.01, 6.099, -8.452], [-0.018, 5.938, -8.456], [-4.014, 4.013, -7.11], [0.0, 3.941, -7.081], [-0.0, 0.076, -7.089], [-6.018, 4.027, -5.674], [2.01, 4.018, -5.664], [-2.013, 3.999, -5.672], [-2.007, 6.022, -4.256], [2.007, 2.007, -4.256], [-2.007, 2.007, -4.256], [0.0, 6.022, -2.844], [-4.015, 6.022, -2.844], [0.0, 2.007, -2.844], [-4.015, 4.015, -1.422], [0.0, 0.0, -1.422], [0.0, 4.015, -1.422], [-6.022, 4.015, 0.0], [2.007, 4.015, 0.0], [-2.007, 4.015, 0.0], [-2.007, 6.022, 1.411], [2.007, 2.007, 1.411], [-2.007, 2.007, 1.411], [0.0, 6.022, 2.822], [-4.015, 6.022, 2.822], [0.0, 2.007, 2.822], [-4.015, 4.015, 4.245], [0.0, 0.0, 4.245], [0.0, 4.015, 4.245], [-6.004, 4.018, 5.67], [1.994, 4.009, 5.672], [-2.01, 4.011, 5.665], [-1.924, 6.021, 7.074], [-2.088, 2.004, 7.082], [2.015, 2.005, 7.098], [-3.926, 6.046, 8.442], [-0.073, 1.991, 8.431], [-0.005, 6.007, 8.626], [0.017, 0.014, 9.866], [-3.906, 4.124, 9.95], [-0.09, 3.881, 9.982], [-5.991, 4.739, 11.286], [1.998, 3.308, 11.334], [-2.006, 3.894, 11.514], [-4.249, 2.146, 12.797], [-0.291, 1.682, 13.162], [-3.569, 6.277, 13.049], [-6.526, 3.423, 16.19], [2.248, 2.711, 16.165], [-3.216, 4.105, 16.145], [-0.884, 1.36, 19.229]]}}, {"contact_face": "(100)", "contact_strains_percent": [6.3, 6.3], "area_angstrom2": 64.5, "formula": "Al16As33Ga14K11", "electron_barrier_eV": 1.14, "hole_barrier_eV": 0.6, "interface_energy_J_per_m2": -0.28, "rough_electron_barriers_at_the_semiconductors_upper_and_lower_faces_from_the_field_in_its_middle_eV": [1.38, 0.91], "k_mesh": [4, 4, 1], "largest_force_eV_per_angstrom": 0.048, "relaxation_settled": true, "thickest_mixed_layer_angstrom": 1.9, "contact_atoms": 11, "contact_atoms_over_3.6_angstrom_from_the_semiconductors": 0, "structure_from_the_learned_potential": {"lattice_angstrom": [[8.029, 0.0, 0.0], [0.0, 8.029, 0.0], [-0.301, 2.738, 31.509]], "species": ["K", "K", "As", "As", "As", "As", "Al", "Al", "Al", "Al", "As", "As", "As", "As", "Ga", "Ga", "Ga", "Ga", "As", "As", "As", "As", "Al", "Al", "Al", "Al", "As", "As", "As", "As", "Ga", "Ga", "Ga", "Ga", "As", "As", "As", "As", "Al", "Al", "Al", "Al", "As", "As", "As", "As", "Ga", "Ga", "Ga", "Ga", "As", "As", "As", "As", "Al", "Al", "Al", "Al", "As", "As", "As", "Ga", "As", "Ga", "K", "K", "K", "As", "K", "K", "K", "K", "K", "K"], "cartesian_positions_angstrom": [[4.023, 5.901, -13.535], [0.004, 1.938, -12.616], [5.79, 4.024, -11.468], [2.246, 4.021, -11.478], [5.292, 8.028, -11.315], [2.734, 8.029, -11.318], [5.836, 2.093, -9.93], [5.839, 5.948, -9.926], [2.191, 5.945, -9.932], [2.188, 2.093, -9.933], [-0.003, 1.967, -8.699], [8.03, 6.066, -8.696], [4.013, 5.99, -8.333], [4.012, 2.05, -8.336], [8.03, 4.015, -7.243], [0.002, 8.032, -7.178], [4.015, 8.035, -7.008], [4.013, 4.019, -6.933], [6.062, 0.001, -5.665], [6.09, 4.014, -5.664], [1.97, 0.001, -5.664], [1.939, 4.014, -5.663], [6.022, 6.022, -4.256], [6.022, 2.007, -4.256], [2.007, 6.022, -4.256], [2.007, 2.007, -4.256], [0.0, 6.022, -2.844], [0.0, 2.007, -2.844], [4.015, 6.022, -2.844], [4.015, 2.007, -2.844], [0.0, 0.0, -1.422], [0.0, 4.015, -1.422], [4.015, 0.0, -1.422], [4.015, 4.015, -1.422], [6.022, 0.0, 0.0], [6.022, 4.015, 0.0], [2.007, 0.0, 0.0], [2.007, 4.015, 0.0], [6.022, 6.022, 1.411], [6.022, 2.007, 1.411], [2.007, 6.022, 1.411], [2.007, 2.007, 1.411], [0.0, 6.022, 2.822], [0.0, 2.007, 2.822], [4.015, 6.022, 2.822], [4.015, 2.007, 2.822], [0.0, 0.0, 4.245], [0.0, 4.015, 4.245], [4.015, 0.0, 4.245], [4.015, 4.015, 4.245], [6.025, 0.034, 5.671], [6.015, 3.93, 5.656], [2.006, 0.05, 5.612], [2.019, 3.972, 5.702], [6.016, 5.977, 6.952], [1.987, 6.083, 6.982], [1.924, 1.938, 7.191], [6.046, 1.996, 7.231], [7.988, 6.209, 8.307], [4.062, 6.174, 8.428], [3.971, 1.84, 8.679], [3.037, 4.068, 8.874], [8.04, 2.013, 8.792], [0.731, 4.314, 9.623], [5.835, 4.046, 10.298], [1.885, 7.53, 10.213], [6.169, 7.824, 10.355], [0.335, 5.005, 12.114], [3.178, 5.899, 13.608], [2.145, 2.374, 11.808], [6.72, 3.055, 14.292], [7.537, 6.906, 14.608], [3.728, 4.866, 18.044], [7.729, 0.847, 18.917]]}, "structure_relaxed_in_r2scan": {"lattice_angstrom": [[8.029, 0.0, 0.0], [0.0, 8.029, 0.0], [-0.301, 2.749, 31.496]], "species": ["K", "K", "As", "As", "As", "As", "Al", "Al", "Al", "Al", "As", "As", "As", "As", "Ga", "Ga", "Ga", "Ga", "As", "As", "As", "As", "Al", "Al", "Al", "Al", "As", "As", "As", "As", "Ga", "Ga", "Ga", "Ga", "As", "As", "As", "As", "Al", "Al", "Al", "Al", "As", "As", "As", "As", "Ga", "Ga", "Ga", "Ga", "As", "As", "As", "As", "Al", "Al", "Al", "Al", "As", "As", "As", "Ga", "As", "Ga", "K", "K", "K", "As", "K", "K", "K", "K", "K", "K"], "cartesian_positions_angstrom": [[4.011, 5.911, -13.495], [-0.001, 1.944, -12.567], [5.77, 4.025, -11.476], [2.276, 4.02, -11.483], [5.309, 8.028, -11.325], [2.718, 8.03, -11.329], [5.838, 2.096, -9.949], [5.839, 5.942, -9.942], [2.191, 5.94, -9.948], [2.188, 2.095, -9.951], [-0.001, 1.965, -8.704], [8.03, 6.069, -8.702], [4.013, 5.982, -8.351], [4.012, 2.051, -8.356], [8.03, 4.016, -7.254], [0.0, 8.032, -7.185], [4.013, 8.033, -7.022], [4.014, 4.015, -6.94], [6.058, 0.0, -5.682], [6.093, 4.015, -5.678], [1.97, 0.001, -5.68], [1.935, 4.014, -5.677], [6.022, 6.022, -4.256], [6.022, 2.007, -4.256], [2.007, 6.022, -4.256], [2.007, 2.007, -4.256], [0.0, 6.022, -2.844], [0.0, 2.007, -2.844], [4.015, 6.022, -2.844], [4.015, 2.007, -2.844], [0.0, 0.0, -1.422], [0.0, 4.015, -1.422], [4.015, 0.0, -1.422], [4.015, 4.015, -1.422], [6.022, 0.0, 0.0], [6.022, 4.015, 0.0], [2.007, 0.0, 0.0], [2.007, 4.015, 0.0], [6.022, 6.022, 1.411], [6.022, 2.007, 1.411], [2.007, 6.022, 1.411], [2.007, 2.007, 1.411], [0.0, 6.022, 2.822], [0.0, 2.007, 2.822], [4.015, 6.022, 2.822], [4.015, 2.007, 2.822], [0.0, 0.0, 4.245], [0.0, 4.015, 4.245], [4.015, 0.0, 4.245], [4.015, 4.015, 4.245], [6.026, 0.036, 5.674], [6.016, 3.934, 5.657], [2.006, 0.046, 5.627], [2.009, 3.97, 5.706], [6.025, 5.978, 6.959], [1.963, 6.076, 6.996], [1.914, 1.938, 7.198], [6.053, 2.002, 7.219], [7.976, 6.21, 8.354], [4.064, 6.185, 8.43], [3.982, 1.839, 8.664], [3.076, 4.071, 8.878], [8.03, 2.007, 8.794], [0.756, 4.299, 9.617], [5.863, 4.048, 10.305], [1.898, 7.537, 10.217], [6.144, 7.855, 10.336], [0.368, 4.984, 12.12], [3.197, 5.854, 13.577], [2.168, 2.368, 11.753], [6.822, 3.032, 14.277], [7.525, 6.877, 14.565], [3.732, 4.875, 18.071], [7.73, 0.834, 18.941]]}}, {"contact_face": "(110)", "contact_strains_percent": [6.3, 0.2], "area_angstrom2": 64.5, "formula": "Al14As35Ga16K13", "electron_barrier_eV": 1.17, "hole_barrier_eV": 0.57, "interface_energy_J_per_m2": -0.22, "k_mesh": [4, 4, 1], "largest_force_eV_per_angstrom": 0.058, "relaxation_settled": true, "thickest_mixed_layer_angstrom": 1.8, "contact_atoms": 13, "contact_atoms_over_3.6_angstrom_from_the_semiconductors": 1, "structure_from_the_learned_potential": {"lattice_angstrom": [[-8.029, 0.0, 0.0], [-4.015, -8.029, 0.0], [-2.892, -0.221, 34.158]], "species": ["As", "As", "K", "K", "K", "Al", "Al", "As", "As", "As", "As", "Ga", "Ga", "Ga", "Ga", "As", "As", "As", "As", "Al", "Al", "Al", "Al", "As", "As", "As", "As", "Ga", "Ga", "Ga", "Ga", "As", "As", "As", "As", "Al", "Al", "Al", "Al", "As", "As", "As", "As", "Ga", "Ga", "Ga", "Ga", "As", "As", "As", "As", "Al", "Al", "Al", "Al", "As", "As", "As", "As", "Ga", "Ga", "Ga", "Ga", "As", "As", "As", "As", "K", "K", "K", "K", "As", "K", "K", "K", "K", "K", "K"], "cartesian_positions_angstrom": [[-5.135, -2.221, -12.153], [-6.464, -4.326, -11.478], [-10.332, -7.492, -10.645], [-2.382, -0.359, -10.498], [-2.037, -3.918, -10.3], [-5.908, -2.485, -9.728], [-5.98, -5.359, -9.279], [-8.077, -1.919, -8.737], [-8.169, -6.06, -8.633], [-3.852, -5.96, -8.466], [-3.902, -2.088, -8.441], [-8.031, -3.941, -7.213], [-8.027, -0.019, -7.13], [-4.046, -0.018, -7.087], [-4.008, -3.993, -6.952], [-1.942, -4.011, -5.652], [-6.078, -4.013, -5.659], [-10.056, -8.026, -5.659], [-6.022, -8.038, -5.683], [-10.037, -6.022, -4.256], [-6.022, -6.022, -4.256], [-6.022, -2.007, -4.256], [-2.007, -2.007, -4.256], [-8.029, -6.022, -2.844], [-4.015, -6.022, -2.844], [-4.015, -2.007, -2.844], [-8.029, -2.007, -2.844], [-8.029, -4.015, -1.422], [-4.015, -4.015, -1.422], [-4.015, 0.0, -1.422], [0.0, 0.0, -1.422], [-2.007, -4.015, 0.0], [-6.022, -4.015, 0.0], [-10.037, -8.029, 0.0], [-6.022, -8.029, 0.0], [-10.037, -6.022, 1.411], [-6.022, -6.022, 1.411], [-6.022, -2.007, 1.411], [-2.007, -2.007, 1.411], [-8.029, -6.022, 2.822], [-4.015, -6.022, 2.822], [-4.015, -2.007, 2.822], [-8.029, -2.007, 2.822], [-8.029, -4.015, 4.245], [-4.015, -4.015, 4.245], [-4.015, 0.0, 4.245], [0.0, 0.0, 4.245], [-2.007, -4.052, 5.675], [-6.021, -4.044, 5.69], [-10.036, -8.003, 5.671], [-6.022, -8.004, 5.646], [-2.007, -1.999, 6.985], [-6.022, -1.997, 7.035], [-6.022, -6.052, 7.146], [-10.037, -6.034, 7.166], [-3.988, -1.991, 8.397], [-8.057, -1.992, 8.395], [-8.02, -6.056, 8.603], [-4.026, -6.058, 8.603], [-8.1, -3.913, 9.902], [-3.94, -3.914, 9.9], [-3.843, -0.128, 9.98], [-0.161, -0.13, 9.981], [-6.019, -3.37, 11.311], [-10.036, -4.136, 11.354], [-6.028, -0.764, 11.389], [-2.001, -0.051, 11.547], [-4.068, -5.963, 12.64], [-7.984, -5.991, 12.634], [-8.341, -2.227, 13.166], [-3.698, -2.185, 13.151], [-6.052, -0.171, 13.895], [-5.869, -2.507, 16.383], [-9.888, -5.746, 16.178], [-1.789, 0.31, 16.142], [-7.238, -5.117, 20.113], [-7.075, 0.006, 19.887], [-2.731, -2.696, 20.152]]}, "structure_relaxed_in_r2scan": {"lattice_angstrom": [[-8.029, 0.0, 0.0], [-4.015, -8.029, 0.0], [-2.833, -0.196, 34.135]], "species": ["As", "As", "K", "K", "K", "Al", "Al", "As", "As", "As", "As", "Ga", "Ga", "Ga", "Ga", "As", "As", "As", "As", "Al", "Al", "Al", "Al", "As", "As", "As", "As", "Ga", "Ga", "Ga", "Ga", "As", "As", "As", "As", "Al", "Al", "Al", "Al", "As", "As", "As", "As", "Ga", "Ga", "Ga", "Ga", "As", "As", "As", "As", "Al", "Al", "Al", "Al", "As", "As", "As", "As", "Ga", "Ga", "Ga", "Ga", "As", "As", "As", "As", "K", "K", "K", "K", "As", "K", "K", "K", "K", "K", "K"], "cartesian_positions_angstrom": [[-5.148, -2.268, -12.14], [-6.514, -4.302, -11.431], [-10.329, -7.475, -10.675], [-2.363, -0.349, -10.525], [-2.025, -3.921, -10.305], [-5.912, -2.465, -9.722], [-5.974, -5.373, -9.279], [-8.078, -1.913, -8.721], [-8.162, -6.065, -8.626], [-3.844, -5.966, -8.479], [-3.881, -2.081, -8.462], [-8.038, -3.945, -7.204], [-8.029, -0.013, -7.123], [-4.041, -0.023, -7.091], [-4.008, -3.989, -6.97], [-1.95, -4.013, -5.66], [-6.075, -4.014, -5.668], [-10.055, -8.024, -5.668], [-6.023, -8.037, -5.687], [-10.037, -6.022, -4.256], [-6.022, -6.022, -4.256], [-6.022, -2.007, -4.256], [-2.007, -2.007, -4.256], [-8.029, -6.022, -2.844], [-4.015, -6.022, -2.844], [-4.015, -2.007, -2.844], [-8.029, -2.007, -2.844], [-8.029, -4.015, -1.422], [-4.015, -4.015, -1.422], [-4.015, 0.0, -1.422], [0.0, 0.0, -1.422], [-2.007, -4.015, 0.0], [-6.022, -4.015, 0.0], [-10.037, -8.029, 0.0], [-6.022, -8.029, 0.0], [-10.037, -6.022, 1.411], [-6.022, -6.022, 1.411], [-6.022, -2.007, 1.411], [-2.007, -2.007, 1.411], [-8.029, -6.022, 2.822], [-4.015, -6.022, 2.822], [-4.015, -2.007, 2.822], [-8.029, -2.007, 2.822], [-8.029, -4.015, 4.245], [-4.015, -4.015, 4.245], [-4.015, 0.0, 4.245], [0.0, 0.0, 4.245], [-2.007, -4.053, 5.674], [-6.022, -4.044, 5.687], [-10.037, -7.994, 5.669], [-6.022, -7.998, 5.645], [-2.007, -1.995, 6.989], [-6.022, -1.991, 7.03], [-6.021, -6.049, 7.153], [-10.035, -6.029, 7.174], [-3.992, -1.982, 8.395], [-8.05, -1.983, 8.394], [-8.017, -6.051, 8.62], [-4.024, -6.05, 8.618], [-8.087, -3.898, 9.891], [-3.954, -3.898, 9.89], [-3.85, -0.132, 9.983], [-0.155, -0.131, 9.98], [-6.02, -3.382, 11.31], [-10.035, -4.039, 11.324], [-6.023, -0.738, 11.397], [-1.999, -0.116, 11.532], [-4.061, -5.965, 12.608], [-7.983, -5.979, 12.603], [-8.304, -2.246, 13.222], [-3.726, -2.215, 13.2], [-6.032, -0.149, 13.891], [-5.89, -2.433, 16.385], [-9.918, -5.772, 16.169], [-1.847, 0.244, 16.067], [-7.217, -5.087, 20.112], [-7.124, -0.11, 19.897], [-2.729, -2.715, 20.161]]}}], "notes_on_the_results": {"notes": ["in cells 1, 2 and 3 the two interfaces together are rich in the semiconductor's anions, as the search could choose among a face's endings and add atoms; a real contact with fewer to draw on could have another barrier", "in cells 1 and 2 none of the contact's atoms is clear of the semiconductor's, so the Fermi level is the reacted layer's, which needn't be a metal", "at hole barriers under 0.09 eV the Fermi level is inside r²SCAN's own valence band, whose holes may hold the barrier up", "in all of its cells the two crystals have mixed, so the interface isn't abrupt: the barrier there is that of the mixed layer found, and not of the contact's own crystal and face, and the interface energy includes the heat of that reaction, as far as this thin cell and short search let it go", "the search could add or remove atoms at the chemical potentials given, as if from a reservoir, and the interface energy includes what that gained; had the two crystals been their only source, with pure elements left over or the alloy's proportions shifted, the same cells would give −0.06 J/m², or less if those elements reacted in turn", "in cells 1 and 2 the thin contact has sheared, changed its structure or lost its order, as most atoms in its middle have left its crystal's sites, and the interface energy includes what that gained", "along (001) this ordered alloy is a stack of pure planes, and the search tried only three of each face's four endings, so which parent compound's layer meets the contact, and a surplus of up to a plane, may come from that limit or from only a slight preference"]}, "run_times": ["structure search with the learned potential PET-MAD, 3 runs (60 to 78 atoms): 332 to 403 s each on 16 vCPUs (AMD EPYC).", "r²SCAN relaxation in our DFT code, 3 runs (60 to 78 atoms): 61 to 83 s each on 16 vCPUs (AMD EPYC, Intel Xeon).", "r²SCAN single point in our DFT code (60 atoms): 202 s on 16 vCPUs (Intel Xeon).", "r²SCAN single point in our DFT code, 2 runs (74 to 78 atoms): 114 to 118 s each on 16 vCPUs (AMD EPYC)."]}